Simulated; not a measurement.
{"formula": "LaIr2Al10", "space_group": "Cmcm", "property": "relaxed structure and formation energy", "method": {"name": "r²SCAN", "program": "dft", "known_error": "On alloys and other crystals with few anions or none in our tests, it missed measured formation enthalpies by 0.05 eV per atom and volumes by 1.5% on average. Its competing phases and elements may have used any of our builds. Put on one zero, their energies agreed within 0.13 meV per atom in nine of ten, but about one magnetic run in fifty ended in another state."}, "notes": ["A learned potential took the relaxation's first steps, and DFT finished it. No distortion of lower symmetry was looked for, except any that an order of spins or orbitals brings, so the crystal may be unstable against one.", "The values with spin–orbit coupling rest on a further run, with no atom moved. All the others leave it out.", "The hull is built from a list of measured and predicted phases of these elements, in the same method. Most of those were relaxed by a learned potential and then loosely by DFT, which in a few left the potential's cell as it was.", "In our tests the cohesive energies of 22 transition metals missed by 0.4 eV per atom on average, and a compound carries its elements' errors in proportion.", "The states at the Fermi level are averaged over about 0.1 eV.", "A label such as Al1 counts that element's sites, in the structure's order.", "The formation energy is relative to double hcp La, fcc Ir and fcc Al.", "Our list of phases has no other structure of this formula, so none was compared."], "values": {"formation_energy_eV_per_atom": -0.619, "energy_above_hull_meV_per_atom": 0, "cohesive_energy_eV_per_atom": 4.78, "band_gap_eV": 0.0, "states_at_fermi_level_per_eV_per_atom": 0.32, "unenhanced_sommerfeld_coefficient_mJ_per_K2_per_mol_of_atoms": 0.74, "density_g_per_cm3": 6.15, "volume_Å3_per_atom": 16.48, "magnetic_order": "none", "formation_energy_with_spin_orbit_eV_per_atom": -0.613, "band_gap_with_spin_orbit_eV": 0.0, "states_at_fermi_level_with_spin_orbit_per_eV_per_atom": 0.32, "dimensions_of_bonding": 3, "is_polar": false, "nearest_neighbours_Å": {"Ir–Al": 2.59, "Al–Al": 2.64, "La–Al": 3.19}, "neighbours": {"La": "16 Al at 3.19 to 3.60 Å and 4 Ir at 3.47 Å", "Ir": "10 Al at 2.59 to 2.78 Å and 2 La at 3.47 Å [icosahedron]", "Al1": "2 Ir at 2.59 Å, 8 Al at 2.70 to 2.90 Å and 2 La at 3.31 Å [distorted icosahedron]", "Al2 and Al5": "2 Ir at 2.61 to 2.63 Å, 8 Al at 2.67 to 2.88 Å and 2 La at 3.23 to 3.60 Å [distorted icosahedron]", "Al3": "8 Al at 2.66 to 3.08 Å, 2 Ir at 2.68 Å and 1 La at 3.19 Å", "Al4": "9 Al at 2.64 to 3.08 Å, 2 Ir at 2.78 Å and 1 La at 3.21 Å"}, "lowest_mixture_of_other_formulas": [{"formula": "IrAl3", "space_group": "P6_3/mmc", "share_of_atoms": 0.41, "formation_energy_eV_per_atom": -0.742, "structure_is_from": "the Materials Project"}, {"formula": "LaAl3", "space_group": "P6_3/mmc", "share_of_atoms": 0.308, "formation_energy_eV_per_atom": -0.481, "structure_is_from": "the Materials Project"}, {"formula": "Ir2Al9", "space_group": "P2_1/c", "share_of_atoms": 0.282, "formation_energy_eV_per_atom": -0.549, "structure_is_from": "the Materials Project"}], "energy_above_that_mixture_meV_per_atom": -12}, "structure": {"cell": {"a": 9.056, "b": 10.329, "c": 9.162}, "sites": [["La", "4c", 0, 0.1246, 0.25], ["Ir", "8d", 0.25, 0.25, 0], ["Al", "8e", 0.2226, 0, 0], ["Al", "8f", 0, 0.1602, 0.6041], ["Al", "8f", 0, 0.3803, 0.054], ["Al", "8g", 0.1456, 0.628, 0.25], ["Al", "8g", 0.2294, 0.3691, 0.25]], "relaxed_in": "r²SCAN", "before_relaxation": {"source": "a guess, made by putting other elements into another crystal's structure, and relaxing or resizing it with learned potentials", "space_group": "Cmcm", "cell": {"a": 9.104, "b": 10.326, "c": 9.164}, "sites": [["La", "4c", 0, 0.1212, 0.25], ["Ir", "8d", 0.25, 0.25, 0], ["Al", "8e", 0.2262, 0, 0], ["Al", "8f", 0, 0.1585, 0.6025], ["Al", "8f", 0, 0.3783, 0.0471], ["Al", "8g", 0.1474, 0.6317, 0.25], ["Al", "8g", 0.2214, 0.3685, 0.25]]}}, "notes_on_the_results": {"notes": ["The relaxed crystal is itself among the listed phases, one built by analogy with a form of PrOs₂Al₁₀.", "No moments survive from a start with parallel spins."]}, "run_times": {"relaxation_and_ground_state": ["The learned potential PET-MAD, first guess at the structure, which DFT may not use (26 atoms): 14 s on 4 vCPUs (AMD EPYC).", "r²SCAN single point, 2 runs (26 atoms): 14 s (72 k-points, light settings) and 35 s (32 k-points, spin-polarised) on 4 vCPUs (AMD EPYC).", "r²SCAN single point, 2 runs (26 atoms): 9 s (72 k-points, spin-polarised, light settings) and 13 s (240 k-points) on 16 vCPUs (AMD EPYC).", "r²SCAN relaxation (26 atoms, 108 k-points, 6 steps): 19 s on 16 vCPUs (AMD EPYC).", "r²SCAN single point with band energies (26 atoms, 108 k-points, bands at 109 k-points): 21 s on 16 vCPUs (AMD EPYC).", "r²SCAN single point with density of states (26 atoms, 64 k-points, 512-point k-mesh for the density of states): 16 s on 16 vCPUs (AMD EPYC).", "r²SCAN+SOC single point with density of states (26 atoms, 64 k-points, 512-point k-mesh for the density of states): 61 s on 16 vCPUs (AMD EPYC).", "Together these used 41 vCPU-minutes."]}}